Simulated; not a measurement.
{"formula": "Sc2Mn4Ni3C3", "space_group": "C2/c", "property": "plasma frequency and Fermi velocity", "method": {"name": "r²SCAN", "program": "The DFT code and BoltzTraP2 26.3.1", "known_error": "In our tests on 28 metals, its plasma frequencies missed the measured ones by 13% in the median and were mostly too high, most of all in the magnets Fe and FeSn, at 1.7 and 2.6 times the measured."}, "notes": ["BoltzTraP2 interpolated the bands from 1587 irreducible k-points. The sums over the Fermi surface are at 300 K, without spin–orbit coupling. The plasma frequency is Drude's, unscreened. All electrons are taken to have one mean free path λ, which isn't calculated. Correlations that make electrons heavier are left out.", "These are the figures of the magnetic order that is given, and can change much with that order.", "The remaining notes are on the crystal's structure and ground state.", "r²SCAN can give a metal moments that are too large, or that the real one lacks, and can choose the wrong order."], "values": {"plasma_frequency_eV": 1.44, "rms_fermi_velocity_1e5_m_per_s": 1.49, "resistivity_times_mean_free_path_1e-16_ohm_m2": 41.3, "lowest_plasma_frequency_eV": 1.17, "highest_plasma_frequency_eV": 1.56, "resistivity_times_mean_free_path_along_best_axis_1e-16_ohm_m2": 35.4, "resistivity_times_mean_free_path_along_worst_axis_1e-16_ohm_m2": 61.8}, "structure": {"cell": {"a": 8.778, "b": 5.07, "c": 12.587, "beta": 103.99}, "sites": [["Sc", "8f", 0.0394, 0.0823, 0.878], ["Mn", "8f", 0.1109, 0.4064, 0.082], ["Mn", "8f", 0.227, 0.4216, 0.4187], ["Ni", "4e", 0, 0.4247, 0.25], ["Ni", "8f", 0.257, 0.3447, 0.7482], ["C", "4c", 0.25, 0.25, 0], ["C", "8f", 0.0883, 0.2634, 0.5]], "relaxed_in": "r²SCAN", "starting_structure": "a calculated one from the Open Quantum Materials Database"}, "ground_state": {"method": "r²SCAN", "program": "dft", "energy_above_hull_meV_per_atom": 110, "magnetic_order": "antiferromagnetic"}, "notes_on_the_results": {"notes": ["The plasma frequency is 1.56 eV along b, 1.54 at 5° from the normal to the bc plane and 1.17 at 5° from c, with a root mean square of 1.44. On their own k-mesh, these sums have 0.40 states per eV and atom at the Fermi level.", "The resistivity times λ is 61.8 × 10⁻¹⁶ Ω m² at 5° from c and 35.4 across that direction, with a harmonic mean of 41.3."]}, "run_times": {"this_property": ["r²SCAN single point with band energies, 12 runs (24 atoms, 336 k-points, spin-polarised): from 76 s (bands at 86 k-points) to 4.7 min (bands at 317 k-points) on 16 vCPUs, summing to 31 min.", "BoltzTraP2, band interpolation and Boltzmann transport, 4 runs (24 atoms, 18 bands): from 6 s (86 irreducible k-points) to 17 s (1,587 irreducible k-points) on 4 vCPUs (AMD EPYC), summing to 36 s.", "Together these used 8.4 vCPU-hours."]}}